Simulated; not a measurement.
{"formula": "LaAu2ZnGe", "space_group": "I-4m2", "property": "electric field gradients and quadrupole couplings", "method": {"name": "r²SCAN", "program": "dft", "known_error": "These runs use's own PAW data, which differ from the ground state's."}, "notes": ["The gradients are for atoms at rest. Vzz is the tensor's principal value of largest size. A coupling is the size of eQVzz/h, for the isotope's tabulated quadrupole moment Q (Stone, IAEA, INDC(NDS)-0833, 2021).", "Spin–orbit coupling is left out, which can move the gradients at and beside Au. In our tests it moved some heavy elements' by next to nothing, and Bi's in Bi₂Se₃ by over half."], "caution": "Some of these results are doubtful; see the notes after them.", "structure": {"cell": {"a": 4.42, "c": 10.748}, "sites": [["La", "2a", 0, 0, 0], ["Au", "4e", 0, 0, 0.3733], ["Zn", "2c", 0, 0.5, 0.25], ["Ge", "2d", 0, 0.5, 0.75]], "relaxed_in": "r²SCAN", "starting_structure": "a calculated one from the Open Quantum Materials Database"}, "values": {"sites": {"La": {"Vzz_1e21_V_per_m2": 8.64, "asymmetry": 0.0, "isotope": "139La", "quadrupole_coupling_size_MHz": 43.1, "highest_NQR_line_MHz": 9.23}, "Au": {"Vzz_1e21_V_per_m2": 11.6, "asymmetry": 0.17, "Vzz_axis": "at right angles to c", "isotope": "197Au", "quadrupole_coupling_size_MHz": 154, "highest_NQR_line_MHz": 77.3}, "Zn": {"Vzz_1e21_V_per_m2": -1.99, "asymmetry": 0.0, "isotope": "67Zn", "quadrupole_coupling_size_MHz": 5.88, "highest_NQR_line_MHz": 1.76}, "Ge": {"Vzz_1e21_V_per_m2": -4.61, "asymmetry": 0.0, "isotope": "73Ge", "quadrupole_coupling_size_MHz": 21.9, "highest_NQR_line_MHz": 3.64}}}, "ground_state": {"method": "r²SCAN", "program": "dft", "energy_above_hull_meV_per_atom": 57, "magnetic_order": "none"}, "notes_on_the_results": {"notes": ["By Löwdin's projections in the DFT code, Au's d orbitals hold 9.61 electrons, and dxy + dx²−y² − (dxz + dyz)/2 − dz² is −0.01, with z along the axis of Vzz. These counts move charge from anions to cations, so they compare only between sites with like neighbours, and to about 0.03 electron. A positive imbalance makes Vzz more positive, but uneven p orbitals, which aren't counted, often outweigh it.", "The gradient at Au is less sure than the known error says. Those of linear gold(I) were 11 to 38% too small, and those of square-planar gold(III) up to 1.9 mm/s off, most of all where the measured one is near zero.", "At La, Zn and Ge, a coarser mesh of k-points may change the gradient by up to a quarter, or by 0.04 × 10²¹ V/m² where it is small."]}, "run_times": {"this_property": ["r²SCAN single point with electric field gradients (5 atoms, 4,000 k-points): 96 s on 4 vCPUs (Intel Xeon).", "r²SCAN single point with electric field gradients on a coarser k-mesh as a check (5 atoms, 1,728 k-points): 36 s on 4 vCPUs (Intel Xeon).", "r²SCAN single point (5 atoms, 864 k-points): 14 s on 4 vCPUs (AMD EPYC).", "Together these used 9.7 vCPU-minutes."]}}